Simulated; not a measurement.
{"formula": "AgNpO4", "space_group": "P2_1/c", "property": "band gap", "method": {"name": "HSE06, without phonons or spin–orbit coupling, but for the values that name the coupling", "program": "dft", "known_error": "In our three tests on gaps that end in an empty f level, HSE06 without spin–orbit coupling lay 0 to 1.1 eV above the measured optical gap."}, "notes": ["HSE06's band edges were sought on its k-mesh, at points where the ground state's bands lie at or near their edges, and where its own levels pointed to a narrower gap. So a place that symmetry doesn't fix is usually taken from those bands, and is only rough.", "The change that spin–orbit coupling makes to the gap is from HSE06 made self-consistent with it.", "Coordinates of k are in the reciprocal axes of the conventional cell."], "structure": {"cell": {"a": 5.855, "b": 5.349, "c": 6.024, "beta": 108.16}, "sites": [["Ag", "2a", 0, 0, 0], ["Np", "2d", 0.5, 0, 0.5], ["O", "4e", 0.209, 0.1603, 0.4342], ["O", "4e", 0.3695, 0.6977, 0.7081]], "relaxed_in": "r²SCAN", "starting_structure": "a calculated one from the Alexandria database"}, "values": {"band_gap_eV": 1.98, "gap_type": "indirect", "valence_top_at": "near k = (0.31, 0, −0.58)", "conduction_bottom_at": "zone-boundary point k = (0.5, 0.5, −0.5)", "least_direct_gap_eV": 2.04, "least_direct_gap_at": "Γ", "band_gap_with_spin_orbit_eV": 1.59, "least_direct_gap_with_spin_orbit_eV": 1.64}, "ground_state": {"method": "r²SCAN", "program": "dft", "energy_above_hull_meV_per_atom": 29, "band_gap_eV": 0.52, "band_gap_with_spin_orbit_eV": 0.36, "magnetic_order": "none"}, "notes_on_the_results": {"notes": ["The coupling changes the ground state's gap by at most a third, and on average narrows its direct gaps by under a third of the least one, so the bands are taken not to be inverted by it."]}, "run_times": {"this_property": ["HSE06 single point with band energies, 3 runs (12 atoms): from 75 s (40 k-points, bands at 6 k-points) to 3.1 min (90 k-points, bands at 8 k-points) on 16 vCPUs (AMD EPYC), summing to 6.1 min.", "HSE06+SOC single point with band energies (12 atoms, 75 k-points, bands at 3 k-points): 5.8 min on 32 vCPUs (AMD EPYC).", "Together these used 4.7 vCPU-hours."]}}